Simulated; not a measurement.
{"formula": "Sc2HfSe4", "space_group": "Cmmm", "property": "optical response and colour of a metal", "method": {"name": "r²SCAN", "program": "dft", "known_error": "In our tests on 21 metals, its reflectance near 633 nm missed the measured one by 4 percentage points in the median, but by 19 to 28 in copper, TiN and AuAl₂, and in an earlier test by 38 in VN."}, "notes": ["The spectrum is that of independent particles, without local fields or spin–orbit coupling. The free electrons' damping isn't calculated, but taken as 0.1 eV. The transitions between bands are smeared by 0.1 eV, and their lifetimes, which would smooth peaks and dips, are left out.", "A reflectance is a flat surface's at normal incidence, and the colour is that of its mirror reflection in daylight. They and ε are means over polarisations. The film is free-standing and has that mean ε, and the sunlight is AM1.5G. The sphere is far smaller than the wavelength, and a value for a range is a mean over photon energy. The dip is the lowest clear local minimum from 390 to 750 nm, and its place is only rough.", "The lowest plasmon is taken as the first energy at which ε₁ rises through zero with an ε₂ under 2, or under 5 if that zero is sharp. The strongest peak of energy loss can lie far higher. Over 8 eV ε₁ often grazes zero, so the plasmon can be many eV wide, and another zero could have counted. Its energy hasn't been tested against measurement."], "values": {"unscreened_plasma_energy_of_free_electrons_eV": 4.05, "least_unscreened_plasma_energy_over_polarisations_eV": 3.64, "polarisation_of_plasmon_and_onset": "along c", "lowest_plasmon_eV": 10.96, "interband_onset_eV": null, "reflectance_percent": {"450 nm": 28, "550 nm": 19, "633 nm": 10, "650 nm": 10}, "permittivity_at_633_nm": {"ε1": 2.6, "ε2": 1.7}, "dip_in_reflectance": {"wavelength_nm": 640, "reflectance_percent": 10}, "interband_ε2": {"0.5 eV": 5.9, "0.75 eV": 3.2, "1 eV": 7.5, "1.25 eV": 5.6, "1.5 eV": 3.2, "2 eV": 1.4, "3 eV": 7.1, "5 eV": 7.8}, "colour_CIELAB": {"L*": 49, "a*": -8, "b*": -18, "C*": 19}, "sunlight_absorbed_by_an_opaque_piece_percent": 61, "daylight_through_a_10_nm_film_percent": 75, "width_of_hyperbolic_range_eV": 0.0, "absorption_of_a_small_sphere_in_water_um2_per_um3": {"400 to 700 nm": 10, "700 to 1350 nm": 22}, "mean_interband_ε2_from_800_to_2500_nm": 4.8}, "structure": {"cell": {"a": 7.746, "b": 10.721, "c": 3.791}, "sites": [["Sc", "4e", 0.25, 0.25, 0], ["Hf", "2c", 0.5, 0, 0.5], ["Se", "4g", 0.2514, 0, 0], ["Se", "4j", 0, 0.2452, 0.5]], "relaxed_in": "r²SCAN", "starting_structure": "a calculated one, made by putting other elements into a structure from the Materials Project or the Crystallography Open Database and relaxing it with the learned potential PET-OMat"}, "ground_state": {"method": "r²SCAN", "program": "dft", "energy_above_hull_meV_per_atom": 20, "magnetic_order": "none"}, "notes_on_the_results": {"notes": ["The free electrons' plasma energy is 4.05 eV (3.6 along a, 3.8 along b and 4.6 along c). The plasmon is given for light polarised along c, where the crystal conducts best. That polarisation's ε₁ first rises through zero at 1.69 eV, but with an ε₂ of 2.2 that is too damped to count as a plasmon. With such a loss a zero counts only if its width is under a fifth of its energy, and this one's width is 0.39 eV. The lowest zero that is sharp, or has little loss, is the plasmon at 10.96 eV.", "Up to 8 eV, the mean ε₂ of the transitions between bands has local peaks of 7.1 at 1.1 eV, 7.1 at 3.0 eV and 8.5 at 5.6 eV. For light polarised along c, the ε₂ of the transitions between bands is already over 1 at 0.3 eV, the lowest energy that is looked at, so no onset is given. But it falls under 1 higher up. Counting only energies below 5 eV, it stays there longest from 0.50 eV, and that stretch ends at 0.85 eV. A clear window, in which it stays under 1 just above the plasmon, is looked for only where the plasmon lies under 5 eV.", "At 633 nm, depending on the polarisation, it reflects 10% along a, 11% along b and 9% along c, a contrast of 2 points.", "Between 0.5 and 5 eV, a small sphere of it in water absorbs with its most prominent peak at 1.49 eV, where its cross-section for each volume is 38 μm² per μm³ and ε is −2.3 + 3.0i for the polarisation that absorbs most. The sphere's plasmon needs ε₁ near −3.5 and a small ε₂.", "From 7.03 eV to 7.86 eV, ε₁ is negative for one polarisation and positive for another, and that is the widest of several such stretches. But to count as hyperbolic it has to be larger in size than ε₂ in both, and no such range is 0.05 eV wide. Within that stretch it comes nearest at 7.20 eV, where ε is 2.3 + 6.3i along a, −1.1 + 7.0i along b and 0.44 + 6.1i along c."]}, "run_times": {"this_property": ["r²SCAN single point with independent-particle optics (7 atoms, 384 k-points, 192-point k-mesh for the optics, 117 bands, k·p interpolation between the k-points): 72 s on 4 vCPUs (AMD EPYC)."]}}